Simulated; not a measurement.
{"fragment": "CH3F", "formula": "CH3F", "face": "IrSi(011)", "about": "Part of a network of reactions for the thermal atomic layer deposition of IrSi on itself. The slab was cut from the crystal at rev-vdW-DF2's lattice (a = 5.556, b = 3.295, c = 6.265 Å), and is 7.4 Å thick, with its lowest 50% of atoms held and Si outermost. In rev-vdW-DF2 it had the lowest surface energy, by only 1 to 3%, of 38 endings of 9 low-index faces that aren't polar, each in its smallest cell, at chemical potentials midway between those of the film's equilibria with its two neighbouring solids. In rev-vdW-DF2's tests of this slab with Cl, CO and an adatom, a finer k-mesh than the energies' moved an energy of adsorption by up to 0.03 eV (1.6%), and more held layers by 0.07 eV (4.1%), where the percentages are of those energies' mean size.", "method": "Plane-wave PAW DFT. rev-vdW-DF2 made the structures and vibrations, from starts that learned potentials proposed, and r²SCAN+rVV10, optB88-vdW and RPBE are single points on those structures. optB88-vdW is close kin to rev-vdW-DF2, so their agreement shows little, and RPBE has no dispersion, so it binds large fragments too weakly. A star marks what is adsorbed. Each fragment is alone in its cell on a clean face, where a film that grows is crowded and rough. Energies are electronic, with no zero-point energy unless they say so. The slab is Ir48Si48, with its lowest 48 atoms held, in a cell of 1.57 nm² by 25 Å, with a dipole correction. Its k-mesh is 2×2 shifted for structures and 2×2 shifted for energies, which are extrapolated from a Gaussian smearing of 0.2 eV. Each energy had a search for lower electronic states. rev-vdW-DF2's also tested for a magnet, and the other methods have spin only where it found one. Free molecules and solids were relaxed in rev-vdW-DF2 too, in cells and meshes of their own, and each method has one cutoff for them and the slab. Atoms count as bonded within 1.22 times the sum of their covalent radii plus 0.1 Å, and hollows of different stacking aren't told apart. Wavenumbers are with the slab held still, so by the reduced mass the stretch of a bond to one of its atoms is too low, by up to about half where that atom is much the lighter.", "search": "The learned potential PET-MAD relaxed 40 starts, which were made by docking it at random sites. It then tried 16 changes to the lowest. Another learned potential relaxed 96 more starts. DFT relaxed 5 of the proposed structures.", "known_errors": ["Against 9 binding energies of H, O and small molecules on Ru, Rh and Ir, derived from measurements, the mean absolute error was 0.33 eV (29% of the mean size) in rev-vdW-DF2, 0.49 (43%) in r²SCAN+rVV10, 0.33 (29%) in optB88-vdW and 0.29 (25%) in RPBE. In rev-vdW-DF2, all of them were too strong. RPBE's error is mostly that of NH₃ and two alkanes, which it binds too weakly or not at all. In rev-vdW-DF2, 7 differences between them of over 0.2 eV (0.61 on average) were 25% off, and 100% had the right sign. So rev-vdW-DF2 missed our pass mark (0.2 eV and 25%, with differences under 50% off and 85% right in sign). Trends between faces are barely tested. No measured case had a halogen, a precursor or a large ligand, or was on Mo or a compound.", "A random 75 early fragments were searched again, about three times as hard and from another seed. In rev-vdW-DF2 that found a state over 0.1 eV lower (3% of a mean formation energy) in 6 of them, by at most 0.8 eV. The larger ones among them had had about 50 to 65 starts on PET-MAD, where later ones have 112."], "adsorption_energy_eV": {"reaction": "CH3F(g) → CH3F*", "rev-vdW-DF2": -0.34, "r²SCAN+rVV10": -0.45, "optB88-vdW": -0.35, "RPBE": 0.09, "range": "0.54 eV, 176% of their mean size (0.11 eV without RPBE)", "signs": "differ, but only by RPBE's"}, "formation_energy_eV": {"reaction": "CH4(g) + HF(g) → CH3F* + H2(g)", "rev-vdW-DF2": 0.77, "r²SCAN+rVV10": 0.75, "optB88-vdW": 0.72, "RPBE": 1.3, "range": "0.58 eV, 66% of their mean size (0.05 eV without RPBE)", "signs": "agree"}, "desorption": {"about": "Whole, by detailed balance with an ideal gas, assuming that every collision sticks with no barrier, on 15 sites a nm². It may react sooner. The adsorbate's atoms vibrate harmonically on a rigid slab, with imaginary modes and those under 50 cm⁻¹ raised to that, which understates the entropy of what is loosely bound.", "°C": [200, 300, 400], "rev-vdW-DF2_zero_point_change_on_adsorbing_eV": 0.03, "free_energy_of_adsorption_at_10_Pa_eV": {"rev-vdW-DF2": [0.7, 0.9, 1.1], "r²SCAN+rVV10": [0.59, 0.79, 0.99], "optB88-vdW": [0.68, 0.89, 1.08]}, "log10_rate_constant_per_s": {"rev-vdW-DF2": [11.6, 12.0, 12.3], "r²SCAN+rVV10": [10.4, 11.0, 11.4], "optB88-vdW": [11.4, 11.9, 12.2], "range": [1.2, 1.0, 0.9]}, "unbound_at_this_structure_or_too_weakly_bound_for_a_rate_in": ["RPBE"]}, "in_rev-vdW-DF2": {"bonded": "F to 1 Si", "bonds_to_the_slab_Å": {"F5–Si(s)": [2.22]}, "own_bonds_Å": {"C1–H2": 1.1, "C1–H3": 1.1, "C1–H4": 1.09, "C1–F5": 1.45}, "bader_charge_e": -0.03, "bader_charges_e": {"C1": 0.44, "H2": 0.07, "H3": 0.07, "H4": 0.06, "F5": -0.67}, "work_function_eV": {"clean": 4.95, "with_it": 4.53}, "largest_move_of_a_slab_atom_Å": 0.03, "wavenumbers_cm-1": "35 55 84 91 105 176 870 1136 1137 1406 1418 1430 2960 3061 3086", "poses_and_their_eV_above_it_on_the_structures_mesh": [["F to 1 Si", 0.0], ["F to 1 Si", 0.04]], "structure_Å": "C1 0.00 0.00 2.65; H2 0.00 -1.02 2.23; H3 0.84 0.59 2.25; H4 -0.05 0.01 3.74; F5 -1.21 0.64 2.20; Si(s) -1.52 0.77 0.00"}, "run_times": ["a search for a fragment's poses with the learned potential PET-MAD (101 atoms): 161 s on 16 vCPUs (AMD EPYC).", "relaxations with a learned potential, and not DFT (101 atoms): 23 s on one shared H100.", "rev-vdW-DF2 relaxation of a slab, 6 runs (96 to 101 atoms): 55 to 667 s each on 16 vCPUs (AMD EPYC, Intel Xeon).", "rev-vdW-DF2 single point on a slab, with a search for lower electronic states, 3 runs (96 to 101 atoms): 29 to 402 s each on 16 vCPUs (AMD EPYC).", "r²SCAN+rVV10 single point on a slab, with a search for lower electronic states, 2 runs (96 to 101 atoms): 116 to 240 s each on 16 vCPUs (AMD EPYC).", "optB88-vdW single point on a slab, with a search for lower electronic states, 2 runs (96 to 101 atoms): 31 to 107 s each on 16 vCPUs (AMD EPYC, Intel Xeon).", "RPBE single point on a slab, with a search for lower electronic states, 2 runs (96 to 101 atoms): 21 to 34 s each on 16 vCPUs (AMD EPYC).", "rev-vdW-DF2 force constants of an adsorbate by finite differences in the DFT code (101 atoms): 1,140 s on 16 vCPUs (Intel Xeon)."]}